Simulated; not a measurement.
{"formula": "SnSiSe3", "space_group": "P-31m", "property": "Bader charges", "method": {"name": "r²SCAN+rVV10, with Bader's analysis of the density", "program": "our DFT code", "known_error": "In our tests on over 100 crystals, our DFT code's and VASP's mean charges of an element differed by 0.01 e in the median, and by about 0.3 e at most, in perchlorates, where our DFT code's match a calculation with all the electrons."}, "notes": ["A Bader charge is not an oxidation state: in a salt it's usually smaller, and in an alloy it also counts how the atoms share the space.", "Our own script averages the atoms' charges, and gives any maximum of the density on a bond between two like atoms of a non-metal or metalloid to those atoms.", "Electrons between the atoms, as in an electride, count as an atom's unless the density has a maximum there.", "The values leave out spin–orbit coupling."], "structure": {"cell": {"a": 6.608, "c": 6.759}, "sites": [["Sn", "2c", "1/3", "2/3", 0], ["Si", "2e", 0, 0, 0.1704], ["Se", "6k", 0.3285, 0, 0.2726]], "relaxed_in": "r²SCAN+rVV10", "starting_structure": "a calculated one from the Alexandria database"}, "values": {"mean_charges_e": {"Sn": 1.05, "Si": 1.66, "Se": -0.91}, "mean_basin_volumes_Å3": {"Sn": 20.6, "Si": 10.6, "Se": 32.2}}, "ground_state": {"method": "r²SCAN+rVV10", "program": "our DFT code", "energy_above_hull_meV_per_atom": 49, "magnetic_order": "none"}, "run_times": {"this_property": ["Our DFT code, r²SCAN+rVV10 single point with Bader charges (10 atoms, 8×8×8 k-mesh): 12 s on 16 vCPUs (AMD EPYC)."]}}